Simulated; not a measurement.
{"formula": "BaEr4Si5O17", "space_group": "P2_1/m", "property": "band gap under pressure", "method": {"name": "r²SCAN, from cells of slightly less and more volume with the shape and atoms relaxed, at 0 K", "program": "our DFT code", "known_error": "In our tests of r²SCAN on nine mostly stiff crystals without moments, the gap's dE/d ln V was on average 1.0 eV from the measured one and its dE/dP 7 meV per GPa, though a soft crystal's error per GPa can be many times that; none of those tests used our PAW files with 4f in the core."}, "notes": ["With 4f held in the core, the band edges are those of the other electrons, and the real crystal may have a 4f level between them.", "The remaining notes are on the crystal's structure and ground state.", "Er is calculated as trivalent, with its 4f electrons held in the core, so their moment and levels are left out. Its PAW file is pslibrary's, regenerated with an added f projector that was set by agreement with VASP.", "The gap in r²SCAN is usually too narrow, but the 4f levels that are left out, above all Pr's and Tb's, can really lie inside a wide gap, and make the real one narrower still."], "values": {"gap_slope_with_pressure_meV_per_GPa": 43.3, "gap_slope_with_log_volume_eV": -5.35, "least_direct_gap_slope_with_log_volume_eV": -5.05, "hydrostatic_bulk_modulus_GPa": 124}, "structure": {"cell": {"a": 5.488, "b": 19.723, "c": 6.83, "beta": 106.76}, "sites": [["Ba", "2e", 0.2401, 0.25, 0.3107], ["Er", "4f", 0.3025, 0.0384, 0.618], ["Er", "4f", 0.3551, 0.6589, 0.022], ["Si", "2e", 0.0632, 0.25, 0.779], ["Si", "4f", 0.1969, 0.0613, 0.0947], ["Si", "4f", 0.2297, 0.635, 0.4954], ["O", "2a", 0, 0, 0], ["O", "2e", 0.3577, 0.25, 0.9183], ["O", "2e", 0.8614, 0.25, 0.9114], ["O", "4f", 0.0185, 0.1834, 0.6281], ["O", "4f", 0.0397, 0.1289, 0.1114], ["O", "4f", 0.1013, 0.5626, 0.5199], ["O", "4f", 0.3649, 0.6728, 0.7074], ["O", "4f", 0.3711, 0.0735, 0.939], ["O", "4f", 0.3761, 0.0348, 0.3147], ["O", "4f", 0.4216, 0.6288, 0.3525]], "relaxed_in": "r²SCAN", "starting_structure": "a calculated one from the Materials Project"}, "ground_state": {"method": "r²SCAN", "program": "our DFT code", "energy_above_hull_meV_per_atom": 0, "band_gap_eV": 5.57, "magnetic_order_without_4f_moments": "none"}, "notes_on_the_results": {"notes": ["With 2% less and more volume (steps of 0.02 in ln V), and the shape and atoms relaxed, the pressure changes by +2.56 and −2.39 GPa, which is a bulk modulus of 124 GPa. Each 1% of volume changes a by 0.30%, b by 0.48% and c by 0.26%, and the angles too.", "The r²SCAN gap changes by +105 meV when squeezed and by −109 meV when stretched, so dE/d ln V is −5.35 eV and dE/dP is 43.3 meV per GPa.", "The least direct gap changes by +99 meV when squeezed and by −103 meV when stretched, so its dE/d ln V is −5.05 eV and its dE/dP is 40.9 meV per GPa."]}, "run_times": {"this_property": ["Our DFT code, r²SCAN relaxation in a fixed cell, 7 runs (54 atoms, 60 k-points): from 47 s (5 steps) to 2.8 min (6 steps) on 16 vCPUs, summing to 13 min.", "Our DFT code, r²SCAN single point with band energies, 3 runs (54 atoms): from 39 s (16 k-points, bands at 29 k-points) to 45 s (12 k-points, bands at 44 k-points) on 16 vCPUs (Intel Xeon), summing to 2.1 min.", "Together these used 3.9 vCPU-hours."]}}